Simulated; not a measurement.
{"molecule": "CoCl(CO)", "what": "The cross section and rate for the ionisation of carbonylchlorocobalt by electrons, with its polarisability, in the gas", "formula": "CClCoO", "ligands": {"CO": "carbonyl"}, "about": "Each species is calculated as one molecule in vacuum, in its lowest form found. Molecules are chosen to fill series, and some have never been made.", "series": ["The ions of MCl(CO), in the gas", "The ions of Co(CO)X, in the gas", "The ions of CoCl(CO)ₙ, in the gas"], "method": {"structure": "The lowest form found of the neutral, a triplet, from starts that the learned potential OrbMol-v2 proposed. It was relaxed in ωB97X-D3(BJ), in PySCF.", "cross_section": "The binary-encounter-Bethe (BEB) model of Kim and Rudd (Phys. Rev. A 50, 3954), a formula with no fitted constant, on the binding and kinetic energies of Hartree–Fock orbitals from PySCF 2.15.1. Those are in def2-TZVP. The level with the largest share (93%) of the orbital that ωB97X-D3(BJ)'s ion lacks is moved to ωB97M-V's vertical ionisation energy, as is any that lies above that, and the others keep Hartree–Fock's energies, which are often too deep. The rates depend strongly on those levels, so they're rougher than the peak. It's the total over all the ions that a collision gives, but leaves out excitation followed by autoionisation. Orbitals of like energies are listed together. Atoms beyond Ne have that basis uncontracted, and SBKJC core potentials, after Huo and Kim (Chem. Phys. Lett. 319, 576). Ionisation from those cores is left out.", "on_G₀W₀'s_levels": "The same sum, on ωB97X-D3(BJ)'s orbitals in that basis, with their binding energies from PySCF's G₀W₀ (density-fitted, by analytic continuation), and with no level moved. Each estimates a band of the photoelectron spectrum, without spin–orbit coupling, though beyond about 20 eV a real band often breaks up into satellites. Levels that DFT puts deeper than 40 eV only keep DFT's energies, and are marked so. A level's make-up is Löwdin's, in the free atoms' orbitals. Each spin has levels of its own, which only roughly stand for the ion's multiplets.", "dipole_and_polarisability": "ωB97M-V without its VV10 term, in PySCF, with all electrons in x2c-TZVPPall and diffuse functions. The polarisability is the electronic part alone, from the dipole in small static fields."}, "checks_against_measurements": ["On 1 measured peak cross section of a transition metal's compound, BEB on Hartree–Fock's levels is off by 0.30 Å² (2.0%), but that is too few to judge. BEB on G₀W₀'s levels is off by 9.7%.", "The rates, and the cross sections away from the peak, aren't checked.", "On 23 measured first photoelectron bands of transition metals' compounds (mostly closed shells), G₀W₀ is off by a mean of 0.25 eV (2.6%) and at most 0.7 eV, which passes the limit of 5% that was set beforehand. Their deeper levels aren't checked.", "On 16 measured polarisabilities (of hydrides, halides, three metallocenes and OsO4), ωB97M-V is off by a mean of 0.31 Å³ (3.6%), which passes the limit of 6% that was set beforehand, as do its trends. It had no case like this one, so this counts as unchecked."], "vertical_ionisation_energy_eV": {"ωB97M-V": 9.24, "PBE0-D3(BJ)": 9.22, "r²SCAN-D4": 9.35, "B2GP-PLYP-D3(BJ)": 9.76, "CCSD(T)": 9.31}, "Hartree–Fock_orbitals_[binding_eV,kinetic_eV,electrons]": [[10.1, 90.1, 2, "moved to the ionisation energy"], [10.7, 33.7, 2], [11.5, 39.7, 1], [12.1, 25.6, 1], [12.1, 100.7, 2], [12.9, 203.3, 1], [14.5, 142.1, 1], [15.1, 196.6, 3], [16.3, 214.5, 1], [18.4, 57.2, 2], [18.8, 48.9, 1], [18.9, 55.1, 2], [19.4, 84.2, 1], [23.1, 70.3, 2], [27.3, 15.6, 2], [42.4, 78.1, 2], [76.2, 113.3, 3], [83.4, 115.1, 3], [119.8, 59.8, 1], [125.9, 60.5, 1], [310.7, 436.2, 2], [563.4, 794.4, 2]], "BEB_cross_section_Å²": {"10 eV": 0.0568, "12 eV": 0.373, "15 eV": 1.32, "20 eV": 2.87, "30 eV": 5.39, "50 eV": 7.81, "70 eV": 8.59, "100 eV": 8.74, "200 eV": 7.58, "500 eV": 4.88, "1000 eV": 3.09}, "its_peak": {"eV": 92, "Å²": 8.76}, "BEB_rate_coefficient_for_Maxwellian_electrons_m³_per_s": {"kT = 2 eV": {"value": 2.2e-16, "with_the_methods'_highest_and_lowest_ionisation_energies": [1.9e-16, 2.2e-16]}, "kT = 3 eV": {"value": 1.7e-15, "with_the_methods'_highest_and_lowest_ionisation_energies": [1.6e-15, 1.7e-15]}, "kT = 5 eV": {"value": 1.1e-14, "with_the_methods'_highest_and_lowest_ionisation_energies": [1e-14, 1.1e-14]}, "kT = 10 eV": {"value": 5.6e-14, "with_the_methods'_highest_and_lowest_ionisation_energies": [5.4e-14, 5.6e-14]}}, "on_G₀W₀'s_levels": {"G₀W₀_levels_[binding_eV,kinetic_eV,electrons,make-up]": [[9.2, 108.8, 2, "46% Cl 3p, 43% Co 3d"], [9.6, 206.7, 1, "100% Co 3d"], [10.1, 61.0, 2, "80% Cl 3p"], [10.7, 86.3, 1, "47% Cl 3p, 30% Co 3d"], [10.9, 91.0, 2, "52% Cl 3p, 44% Co 3d"], [11.0, 211.2, 1, "100% Co 3d"], [11.6, 159.5, 2, "76% Co 3d"], [11.8, 28.4, 1, "88% Cl 3p"], [12.0, 107.0, 1, "41% Co 3d, 39% Cl 3p"], [12.0, 215.7, 1, "100% Co 3d"], [16.9, 53.5, 1, "28% C 2s, 28% C 2p"], [17.0, 70.5, 1, "25% O 2p, 23% C 2p"], [17.2, 55.5, 4, "66% O 2p, 30% C 2p"], [20.2, 69.4, 2, "48% O 2p, 23% C 2s"], [23.3, 15.8, 2, "93% Cl 3s"], [36.2, 79.3, 2, "57% O 2s"], [67.6, 113.5, 3, "100% Co 3p", "DFT's"], [70.6, 114.6, 3, "100% Co 3p", "DFT's"], [105.7, 59.8, 1, "99% Co 3s", "DFT's"], [108.5, 60.2, 1, "99% Co 3s", "DFT's"], [283.9, 435.4, 2, "99% C 1s", "DFT's"], [526.4, 793.7, 2, "100% O 1s", "DFT's"]], "BEB_cross_section_Å²": {"10 eV": 0.0565, "12 eV": 0.516, "15 eV": 1.61, "20 eV": 3.35, "30 eV": 6.18, "50 eV": 8.86, "70 eV": 9.75, "100 eV": 9.97, "200 eV": 8.72, "500 eV": 5.64, "1000 eV": 3.58}, "its_peak": {"eV": 94, "Å²": 9.98}, "BEB_rate_coefficient_for_Maxwellian_electrons_m³_per_s": {"kT = 2 eV": 2.7e-16, "kT = 3 eV": 2.1e-15, "kT = 5 eV": 1.3e-14, "kT = 10 eV": 6.4e-14}, "agreement": "Its first level, at 9.22 eV, is within 1% of ωB97M-V's vertical ionisation energy without its spin–orbit shift. Its peak is 14% above that on Hartree–Fock's levels, and its rate at kT = 3 eV is 22% above theirs."}, "in_ωB97M-V": {"dipole_moment_D": 4.01, "mean_polarisability_Å³": 8.82}, "atoms_in_ωB97X-D3(BJ)_Å": "Co 0.000 0.000 0.000; Cl -1.419 -1.501 -0.577; C 1.202 1.273 0.495; O 1.951 2.065 0.805", "run_times": ["ωB97X-D3(BJ) relaxations of a neutral species, with its vibrations, and its single points in four functionals and with spin–orbit coupling, and its ions at that structure, its Hartree–Fock orbitals and its dipole in small fields, in PySCF (4 atoms): 979 s on 4 vCPUs (AMD EPYC).", "ωB97X-D3(BJ) single points of a neutral and its cation, with the neutral's Hartree–Fock orbitals and G0W0 levels, in PySCF (4 atoms): 90 s on 4 vCPUs (AMD EPYC)."]}